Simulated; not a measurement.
{"formula": "YAcCo4B4", "space_group": "P4/mmm", "property": "Bader charges", "method": {"name": "r²SCAN, with Bader's analysis of the density", "program": "our DFT code", "known_error": "In our tests on over 100 crystals, our DFT code's and VASP's mean charges of an element differed by 0.01 e in the median, and by about 0.3 e at most, in perchlorates, where our DFT code's match a calculation with all the electrons."}, "notes": ["Sites are numbered by element in the order of the structure's list, and are given only where an element's atoms differ by 0.05 e or more.", "A Bader charge is not an oxidation state: in a salt it's usually smaller, and in an alloy it also counts how the atoms share the space.", "Our own script averages the atoms' charges, and gives any maximum of the density on a bond between two like atoms of a non-metal or metalloid to those atoms.", "Electrons between the atoms, as in an electride, count as an atom's unless the density has a maximum there.", "The values leave out spin–orbit coupling.", "The remaining notes are on the crystal's structure and ground state.", "r²SCAN puts the magnetic metals Cr, Fe and Co too low in energy beside many of their compounds, so one that has been made can seem unstable, most of all where that element is among its competing phases."], "values": {"mean_charges_e": {"Y": 1.79, "Ac": 1.59, "Co": -0.19, "B": -0.65}, "charges_of_unlike_sites_e": {"B1": -0.68, "B2": -0.63}, "mean_basin_volumes_Å3": {"Y": 13.9, "Ac": 23.3, "Co": 11.5, "B": 11.3}}, "structure": {"cell": {"a": 3.572, "c": 10.08}, "sites": [["Y", "1a", 0, 0, 0], ["Ac", "1d", 0.5, 0.5, 0.5], ["Co", "4i", 0, 0.5, 0.2302], ["B", "2g", 0, 0, 0.3135], ["B", "2h", 0.5, 0.5, 0.1439]], "relaxed_in": "r²SCAN", "starting_structure": "a guess, made by putting other elements into another crystal's structure, and relaxing or resizing it with learned potentials"}, "ground_state": {"method": "r²SCAN", "program": "our DFT code", "energy_above_hull_meV_per_atom": 3, "magnetic_order": "none"}, "run_times": {"this_property": ["Our DFT code, r²SCAN single point with Bader charges (10 atoms, 726 k-points): 31 s on 4 vCPUs (AMD EPYC)."]}}